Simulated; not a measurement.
{"series": "dissociative adsorption, as the crystal changes (reaction: B(CH₃)₃(g) → B(CH₃)₂* + CH₃*; face: (111)-2×2 with adatoms; cover of the other sites: none; site: an adatom and the nearest rest atom)", "what_changes": "the crystal", "about": "These values are gathered from the members' own records, and the series may have further members that aren't given here. A pair of members is compared in the methods that have both. The methods disagree on it if two put it in opposite orders, each by more than any stated margin, and it's otherwise too close to tell if one is within that margin. Signs are counted likewise. A percentage is null where the mean size is within the margin. Agreement between methods doesn't show that they're right.", "quantities": [{"quantity": "the barrier from the lowest earlier minimum on the surface to the saddle, in eV", "methods_and_checks": ["Plane-wave PAW DFT on slabs in the DFT code, with no zero-point terms. A learned potential proposed the structures, r²SCAN+rVV10 converged them, and any other method is a single point on those. This sort of step missed our check against measurements. Against 3 measured activation energies of hydrides' and HCl's sticking on Si(001) and Ge(001), with zero-point terms added and the lowest of our mechanisms for each, r²SCAN+rVV10 was off by 0.33 eV on average (98% of their mean size), and too low in each. On the same structures the error was 0.26 eV (77%) in HSE06-D3(BJ), 0.21 eV (62%) in rev-vdW-DF2, 0.19 eV (57%) in RPBE. An apparent activation energy of sticking is only a rough measure of the saddle's energy from the gas. RPBE has no dispersion term, so can put a state that dispersion binds, as it does a large adsorbed molecule, far too high. The methods' agreement is therefore also counted without it."], "members": [{"member": "Ge, at an adatom and the nearest rest atom (bare Ge and bare Ge)", "note": "In its lowest product a fragment is also bonded to a further atom of the surface, and other members may have missed such a form. Its reaction energy is for the product in which B(CH₃)₂ goes to the Ge adatom and CH₃ to the Ge rest atom, and its other values are for a path on which B(CH₃)₂ goes to the Ge rest atom and CH₃ to the Ge adatom.", "r²SCAN+rVV10": 1.03, "HSE06-D3(BJ)": 0.96, "rev-vdW-DF2": 1.11, "RPBE": 1.21}, {"member": "Si, at an adatom and the nearest rest atom (bare Si and bare Si)", "note": "In its lowest product a fragment is also bonded to a further atom of the surface, and other members may have missed such a form. Its reaction energy is for the product in which B(CH₃)₂ goes to the Si adatom and CH₃ to the Si rest atom, and its other values are for a path on which B(CH₃)₂ goes to the Si rest atom and CH₃ to the Si adatom.", "r²SCAN+rVV10": 0.83, "HSE06-D3(BJ)": 0.8, "rev-vdW-DF2": 0.87, "RPBE": 0.87}], "agreement": {"margin": 0.03, "all methods but RPBE": {"on_each_member's_sign": {"agree": 2, "disagree": 0}, "on_each_pair's_order": {"agree": 1, "disagree": 0}}, "all methods": {"on_each_member's_sign": {"agree": 2, "disagree": 0}, "on_each_pair's_order": {"agree": 1, "disagree": 0}}, "HSE06-D3(BJ) against r²SCAN+rVV10": {"on_each_member's_sign": {"agree": 2, "disagree": 0}, "on_each_pair's_order": {"agree": 1, "disagree": 0}, "mean_difference": -0.05, "mean_absolute_difference_as_percent_of_the_mean_size": 5.4, "mean_absolute_difference_in_changes_between_members_as_percent_of_their_mean_size": 20.0}, "rev-vdW-DF2 against r²SCAN+rVV10": {"on_each_member's_sign": {"agree": 2, "disagree": 0}, "on_each_pair's_order": {"agree": 1, "disagree": 0}, "mean_difference": 0.06, "mean_absolute_difference_as_percent_of_the_mean_size": 6.5, "mean_absolute_difference_in_changes_between_members_as_percent_of_their_mean_size": 20.0}, "RPBE against r²SCAN+rVV10": {"on_each_member's_sign": {"agree": 2, "disagree": 0}, "on_each_pair's_order": {"agree": 1, "disagree": 0}, "mean_difference": 0.11, "mean_absolute_difference_as_percent_of_the_mean_size": 11.8, "mean_absolute_difference_in_changes_between_members_as_percent_of_their_mean_size": 70.0}}}, {"quantity": "the largest rise on the whole way from the reactants to the products, any desorption included, in eV", "methods_and_checks": ["Plane-wave PAW DFT on slabs in the DFT code, with no zero-point terms. A learned potential proposed the structures, r²SCAN+rVV10 converged them, and any other method is a single point on those. This sort of step missed our check against measurements. Against 3 measured activation energies of hydrides' and HCl's sticking on Si(001) and Ge(001), with zero-point terms added and the lowest of our mechanisms for each, r²SCAN+rVV10 was off by 0.33 eV on average (98% of their mean size), and too low in each. On the same structures the error was 0.26 eV (77%) in HSE06-D3(BJ), 0.21 eV (62%) in rev-vdW-DF2, 0.19 eV (57%) in RPBE. An apparent activation energy of sticking is only a rough measure of the saddle's energy from the gas. RPBE has no dispersion term, so can put a state that dispersion binds, as it does a large adsorbed molecule, far too high. The methods' agreement is therefore also counted without it."], "members": [{"member": "Ge, at an adatom and the nearest rest atom (bare Ge and bare Ge)", "note": "In its lowest product a fragment is also bonded to a further atom of the surface, and other members may have missed such a form. Its reaction energy is for the product in which B(CH₃)₂ goes to the Ge adatom and CH₃ to the Ge rest atom, and its other values are for a path on which B(CH₃)₂ goes to the Ge rest atom and CH₃ to the Ge adatom.", "r²SCAN+rVV10": 1.03, "HSE06-D3(BJ)": 0.96, "rev-vdW-DF2": 1.11, "RPBE": 1.61}, {"member": "Si, at an adatom and the nearest rest atom (bare Si and bare Si)", "note": "In its lowest product a fragment is also bonded to a further atom of the surface, and other members may have missed such a form. Its reaction energy is for the product in which B(CH₃)₂ goes to the Si adatom and CH₃ to the Si rest atom, and its other values are for a path on which B(CH₃)₂ goes to the Si rest atom and CH₃ to the Si adatom.", "r²SCAN+rVV10": 0.83, "HSE06-D3(BJ)": 0.8, "rev-vdW-DF2": 0.87, "RPBE": 1.05}], "agreement": {"margin": 0.03, "all methods but RPBE": {"on_each_member's_sign": {"agree": 2, "disagree": 0}, "on_each_pair's_order": {"agree": 1, "disagree": 0}}, "all methods": {"on_each_member's_sign": {"agree": 2, "disagree": 0}, "on_each_pair's_order": {"agree": 1, "disagree": 0}}, "HSE06-D3(BJ) against r²SCAN+rVV10": {"on_each_member's_sign": {"agree": 2, "disagree": 0}, "on_each_pair's_order": {"agree": 1, "disagree": 0}, "mean_difference": -0.05, "mean_absolute_difference_as_percent_of_the_mean_size": 5.4, "mean_absolute_difference_in_changes_between_members_as_percent_of_their_mean_size": 20.0}, "rev-vdW-DF2 against r²SCAN+rVV10": {"on_each_member's_sign": {"agree": 2, "disagree": 0}, "on_each_pair's_order": {"agree": 1, "disagree": 0}, "mean_difference": 0.06, "mean_absolute_difference_as_percent_of_the_mean_size": 6.5, "mean_absolute_difference_in_changes_between_members_as_percent_of_their_mean_size": 20.0}, "RPBE against r²SCAN+rVV10": {"on_each_member's_sign": {"agree": 2, "disagree": 0}, "on_each_pair's_order": {"agree": 1, "disagree": 0}, "mean_difference": 0.4, "mean_absolute_difference_as_percent_of_the_mean_size": 43.0, "mean_absolute_difference_in_changes_between_members_as_percent_of_their_mean_size": 180.0}}}, {"quantity": "the saddle's energy from the gas, in eV", "methods_and_checks": ["Plane-wave PAW DFT on slabs in the DFT code, with no zero-point terms. A learned potential proposed the structures, r²SCAN+rVV10 converged them, and any other method is a single point on those. This sort of step missed our check against measurements. Against 3 measured activation energies of hydrides' and HCl's sticking on Si(001) and Ge(001), with zero-point terms added and the lowest of our mechanisms for each, r²SCAN+rVV10 was off by 0.33 eV on average (98% of their mean size), and too low in each. On the same structures the error was 0.26 eV (77%) in HSE06-D3(BJ), 0.21 eV (62%) in rev-vdW-DF2, 0.19 eV (57%) in RPBE. An apparent activation energy of sticking is only a rough measure of the saddle's energy from the gas. RPBE has no dispersion term, so can put a state that dispersion binds, as it does a large adsorbed molecule, far too high. The methods' agreement is therefore also counted without it."], "members": [{"member": "Ge, at an adatom and the nearest rest atom (bare Ge and bare Ge)", "note": "In its lowest product a fragment is also bonded to a further atom of the surface, and other members may have missed such a form. Its reaction energy is for the product in which B(CH₃)₂ goes to the Ge adatom and CH₃ to the Ge rest atom, and its other values are for a path on which B(CH₃)₂ goes to the Ge rest atom and CH₃ to the Ge adatom.", "r²SCAN+rVV10": 0.58, "HSE06-D3(BJ)": 0.42, "rev-vdW-DF2": 0.74, "RPBE": 1.61}, {"member": "Si, at an adatom and the nearest rest atom (bare Si and bare Si)", "note": "In its lowest product a fragment is also bonded to a further atom of the surface, and other members may have missed such a form. Its reaction energy is for the product in which B(CH₃)₂ goes to the Si adatom and CH₃ to the Si rest atom, and its other values are for a path on which B(CH₃)₂ goes to the Si rest atom and CH₃ to the Si adatom.", "r²SCAN+rVV10": 0.19, "HSE06-D3(BJ)": 0.07, "rev-vdW-DF2": 0.19, "RPBE": 1.05}], "agreement": {"margin": 0.03, "all methods but RPBE": {"on_each_member's_sign": {"agree": 2, "disagree": 0}, "on_each_pair's_order": {"agree": 1, "disagree": 0}}, "all methods": {"on_each_member's_sign": {"agree": 2, "disagree": 0}, "on_each_pair's_order": {"agree": 1, "disagree": 0}}, "HSE06-D3(BJ) against r²SCAN+rVV10": {"on_each_member's_sign": {"agree": 2, "disagree": 0}, "on_each_pair's_order": {"agree": 1, "disagree": 0}, "mean_difference": -0.14, "mean_absolute_difference_as_percent_of_the_mean_size": 36.4, "mean_absolute_difference_in_changes_between_members_as_percent_of_their_mean_size": 10.3}, "rev-vdW-DF2 against r²SCAN+rVV10": {"on_each_member's_sign": {"agree": 2, "disagree": 0}, "on_each_pair's_order": {"agree": 1, "disagree": 0}, "mean_difference": 0.08, "mean_absolute_difference_as_percent_of_the_mean_size": 20.8, "mean_absolute_difference_in_changes_between_members_as_percent_of_their_mean_size": 41.0}, "RPBE against r²SCAN+rVV10": {"on_each_member's_sign": {"agree": 2, "disagree": 0}, "on_each_pair's_order": {"agree": 1, "disagree": 0}, "mean_difference": 0.945, "mean_absolute_difference_as_percent_of_the_mean_size": 245.5, "mean_absolute_difference_in_changes_between_members_as_percent_of_their_mean_size": 43.6}}}, {"quantity": "the adsorption energy, in eV", "methods_and_checks": ["Plane-wave PAW DFT on slabs in the DFT code, with no zero-point terms. A learned potential proposed the structures, r²SCAN+rVV10 converged them, and any other method is a single point on those. This sort of step missed our check against measurements. Against 3 measured activation energies of hydrides' and HCl's sticking on Si(001) and Ge(001), with zero-point terms added and the lowest of our mechanisms for each, r²SCAN+rVV10 was off by 0.33 eV on average (98% of their mean size), and too low in each. On the same structures the error was 0.26 eV (77%) in HSE06-D3(BJ), 0.21 eV (62%) in rev-vdW-DF2, 0.19 eV (57%) in RPBE. An apparent activation energy of sticking is only a rough measure of the saddle's energy from the gas. RPBE has no dispersion term, so can put a state that dispersion binds, as it does a large adsorbed molecule, far too high. The methods' agreement is therefore also counted without it."], "members": [{"member": "Ge, at an adatom and the nearest rest atom (bare Ge and bare Ge)", "note": "In its lowest product a fragment is also bonded to a further atom of the surface, and other members may have missed such a form. Its reaction energy is for the product in which B(CH₃)₂ goes to the Ge adatom and CH₃ to the Ge rest atom, and its other values are for a path on which B(CH₃)₂ goes to the Ge rest atom and CH₃ to the Ge adatom.", "r²SCAN+rVV10": -0.45, "HSE06-D3(BJ)": -0.54, "rev-vdW-DF2": -0.38, "RPBE": 0.4}, {"member": "Si, at an adatom and the nearest rest atom (bare Si and bare Si)", "note": "In its lowest product a fragment is also bonded to a further atom of the surface, and other members may have missed such a form. Its reaction energy is for the product in which B(CH₃)₂ goes to the Si adatom and CH₃ to the Si rest atom, and its other values are for a path on which B(CH₃)₂ goes to the Si rest atom and CH₃ to the Si adatom.", "r²SCAN+rVV10": -0.64, "HSE06-D3(BJ)": -0.74, "rev-vdW-DF2": -0.67, "RPBE": 0.18}], "agreement": {"margin": 0.03, "all methods but RPBE": {"on_each_member's_sign": {"agree": 2, "disagree": 0}, "on_each_pair's_order": {"agree": 1, "disagree": 0}}, "all methods": {"on_each_member's_sign": {"agree": 0, "disagree": 2}, "on_each_pair's_order": {"agree": 1, "disagree": 0}}, "HSE06-D3(BJ) against r²SCAN+rVV10": {"on_each_member's_sign": {"agree": 2, "disagree": 0}, "on_each_pair's_order": {"agree": 1, "disagree": 0}, "mean_difference": -0.095, "mean_absolute_difference_as_percent_of_the_mean_size": 17.4, "mean_absolute_difference_in_changes_between_members_as_percent_of_their_mean_size": 5.3}, "rev-vdW-DF2 against r²SCAN+rVV10": {"on_each_member's_sign": {"agree": 2, "disagree": 0}, "on_each_pair's_order": {"agree": 1, "disagree": 0}, "mean_difference": 0.02, "mean_absolute_difference_as_percent_of_the_mean_size": 9.2, "mean_absolute_difference_in_changes_between_members_as_percent_of_their_mean_size": 52.6}, "RPBE against r²SCAN+rVV10": {"on_each_member's_sign": {"agree": 0, "disagree": 2}, "on_each_pair's_order": {"agree": 1, "disagree": 0}, "mean_difference": 0.835, "mean_absolute_difference_as_percent_of_the_mean_size": 153.2, "mean_absolute_difference_in_changes_between_members_as_percent_of_their_mean_size": 15.8}}}, {"quantity": "the reaction energy, in eV", "methods_and_checks": ["Plane-wave PAW DFT on slabs in the DFT code, with no zero-point terms. A learned potential proposed the structures, r²SCAN+rVV10 converged them, and any other method is a single point on those. This sort of step missed our check against measurements. Against 3 measured activation energies of hydrides' and HCl's sticking on Si(001) and Ge(001), with zero-point terms added and the lowest of our mechanisms for each, r²SCAN+rVV10 was off by 0.33 eV on average (98% of their mean size), and too low in each. On the same structures the error was 0.26 eV (77%) in HSE06-D3(BJ), 0.21 eV (62%) in rev-vdW-DF2, 0.19 eV (57%) in RPBE. An apparent activation energy of sticking is only a rough measure of the saddle's energy from the gas. RPBE has no dispersion term, so can put a state that dispersion binds, as it does a large adsorbed molecule, far too high. The methods' agreement is therefore also counted without it."], "members": [{"member": "Ge, at an adatom and the nearest rest atom (bare Ge and bare Ge)", "note": "In its lowest product a fragment is also bonded to a further atom of the surface, and other members may have missed such a form. Its reaction energy is for the product in which B(CH₃)₂ goes to the Ge adatom and CH₃ to the Ge rest atom, and its other values are for a path on which B(CH₃)₂ goes to the Ge rest atom and CH₃ to the Ge adatom.", "r²SCAN+rVV10": -0.91, "HSE06-D3(BJ)": -1.07, "rev-vdW-DF2": -0.54, "RPBE": 0.2}, {"member": "Si, at an adatom and the nearest rest atom (bare Si and bare Si)", "note": "In RPBE another of its products lies lower. In its lowest product a fragment is also bonded to a further atom of the surface, and other members may have missed such a form. Its reaction energy is for the product in which B(CH₃)₂ goes to the Si adatom and CH₃ to the Si rest atom, and its other values are for a path on which B(CH₃)₂ goes to the Si rest atom and CH₃ to the Si adatom.", "r²SCAN+rVV10": -1.79, "HSE06-D3(BJ)": -1.97, "rev-vdW-DF2": -1.64, "RPBE": -0.87}], "agreement": {"margin": 0.03, "all methods but RPBE": {"on_each_member's_sign": {"agree": 2, "disagree": 0}, "on_each_pair's_order": {"agree": 1, "disagree": 0}}, "all methods": {"on_each_member's_sign": {"agree": 1, "disagree": 1}, "on_each_pair's_order": {"agree": 1, "disagree": 0}}, "HSE06-D3(BJ) against r²SCAN+rVV10": {"on_each_member's_sign": {"agree": 2, "disagree": 0}, "on_each_pair's_order": {"agree": 1, "disagree": 0}, "mean_difference": -0.17, "mean_absolute_difference_as_percent_of_the_mean_size": 12.6, "mean_absolute_difference_in_changes_between_members_as_percent_of_their_mean_size": 2.3}, "rev-vdW-DF2 against r²SCAN+rVV10": {"on_each_member's_sign": {"agree": 2, "disagree": 0}, "on_each_pair's_order": {"agree": 1, "disagree": 0}, "mean_difference": 0.26, "mean_absolute_difference_as_percent_of_the_mean_size": 19.3, "mean_absolute_difference_in_changes_between_members_as_percent_of_their_mean_size": 25.0}, "RPBE against r²SCAN+rVV10": {"on_each_member's_sign": {"agree": 1, "disagree": 1}, "on_each_pair's_order": {"agree": 1, "disagree": 0}, "mean_difference": 1.02, "mean_absolute_difference_as_percent_of_the_mean_size": 75.2, "mean_absolute_difference_in_changes_between_members_as_percent_of_their_mean_size": 21.6}}}]}